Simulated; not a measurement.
{"formula": "Ni3AuC", "space_group": "Pm-3m", "property": "plasma frequency and Fermi velocity", "method": {"name": "r²SCAN", "program": "The DFT code and BoltzTraP2 26.3.1", "known_error": "In our tests on 28 metals, its plasma frequencies missed the measured ones by 13% in the median and were mostly too high, most of all in the magnets Fe and FeSn, at 1.7 and 2.6 times the measured."}, "notes": ["BoltzTraP2 interpolated the bands from 140 irreducible k-points. The sums over the Fermi surface are at 300 K, without spin–orbit coupling. The plasma frequency is Drude's, unscreened. All electrons are taken to have one mean free path λ, which isn't calculated. Correlations that make electrons heavier are left out.", "These are the figures of the magnetic order that is given, and can change much with that order."], "caution": "The crystal's structure or ground state is in some doubt; see the notes after the results.", "structure": {"cell": {"a": 3.81}, "sites": [["Ni", "3c", 0, 0.5, 0.5], ["Au", "1a", 0, 0, 0], ["C", "1b", 0.5, 0.5, 0.5]], "relaxed_in": "r²SCAN", "starting_structure": "a calculated one from the Alexandria database"}, "values": {"plasma_frequency_eV": 3.47, "rms_fermi_velocity_1e5_m_per_s": 3.26, "resistivity_times_mean_free_path_1e-16_ohm_m2": 14.4, "spin_polarisation_of_current_percent": 41}, "ground_state": {"method": "r²SCAN", "program": "dft", "energy_above_hull_meV_per_atom": 114, "magnetic_order": "ferromagnetic"}, "notes_on_the_results": {"notes": ["The mean plasma frequency is 2.92 eV for the majority spin and 1.88 eV for the minority spin, which add in squares. In these sums the two spins have 0.32 and 0.16 states per eV and atom, with root-mean-square velocities of 3.37 and 3.03 × 10⁵ m/s. With one relaxation time, the current's spin polarisation is 41%, in favour of the majority spin.", "The remaining notes are on the crystal's structure and ground state.", "DFT often gives a metal weak moments that the real one lacks, so this one's may not be real."]}, "run_times": {"this_property": ["r²SCAN single point with band energies, 3 runs (5 atoms, 1,458 k-points, spin-polarised): from 11 s (bands at 140 k-points) to 26 s (bands at 320 k-points) on 4 vCPUs, summing to 50 s.", "BoltzTraP2, band interpolation and Boltzmann transport, 2 runs (5 atoms, 10 bands): 7 s (60 irreducible k-points) and 9 s (140 irreducible k-points) on 4 vCPUs (AMD EPYC).", "Together these used 4.4 vCPU-minutes."]}}